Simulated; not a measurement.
{"formula": "Sr3Ga2O6", "space_group": "I4/mmm", "property": "point defect", "of": {"defect": "interstitial H"}, "method": {"name": "r²SCAN supercell at one k-point, searched from several starting structures in PBEsol, corrected for its size, and set against HSE06's band edges", "program": "VASP 6.6.1, with our DFT code for the band edges and the permittivity, and pydefect 0.10.1 for the correction", "known_error": "Hydrogen's levels were 0.07 eV from measured ones on average in eight semiconductors; formation energies were 0.5 eV off for Schottky and Frenkel pairs, nearly all in halides, and a like calculation of neutral oxygen vacancies was 0.8 eV off."}, "notes": ["Charges from +1 to −1 were calculated, in a supercell of 99 atoms whose images lie 11.6 Å apart. There, at one mean-value k-point, away from Γ, VASP relaxed eleven defect structures with PBEsol, and then, with r²SCAN, the best at each charge that the defect held. A relaxation stops, often at its first step in the second functional, once it is predicted to gain under 4 meV more in the first or 8 meV in the second, and that gain is counted. One that runs out of steps may have up to 50 meV left. The size correction (after Kumagai and Oba) uses a static permittivity of 11.2 to 17.3 by axis.", "Only its likeliest places were calculated, so a lower one may have been missed. Only the nearest neighbours are listed, so longer bonds may be left out. HSE06 often makes so wide a gap too narrow, by a few tenths of an eV or, in the widest, by over 2 eV, so levels may lie further from one edge or both than is given, and one just inside the true gap may be missed. The edges' error also passes into the formation energies of charged states, and of those with a shallow or localised carrier.", "The remaining notes are on the crystal's structure and ground state.", "The gap in r²SCAN is typically 20 to 30% too narrow, by our tests."], "structure": {"cell": {"a": 3.851, "c": 20.169}, "sites": [["Sr", "2a", 0, 0, 0], ["Sr", "4e", 0, 0, 0.1816], ["Ga", "4e", 0, 0, 0.3962], ["O", "4e", 0, 0, 0.3037], ["O", "8g", 0, 0.5, 0.0845]], "relaxed_in": "r²SCAN", "starting_structure": "a calculated one from the Open Quantum Materials Database"}, "values": {"host_band_gap_eV": 2.85, "stable_charges": [1, -1], "transition_levels": [{"charges": "+1/-1", "above_valence_band_eV": 1.98, "below_conduction_band_eV": 0.87}], "formation_energy_with_fermi_level_at_valence_band_top_eV": {"+1": -0.85, "-1": 3.1}, "formation_energy_with_fermi_level_in_mid_gap_eV": 0.57, "growth_for_these_energies": {"favours_the_defect": "most", "chemical_potentials_from_elements_at_0_K_eV": {"H": -0.71}, "in_equilibrium_with": ["H₂ gas at 1000 K and 1 bar"]}}, "ground_state": {"method": "r²SCAN", "program": "our DFT code", "energy_above_hull_meV_per_atom": 16, "magnetic_order": "none"}, "notes_on_the_results": {"notes": ["Aligned by the mean electrostatic potential, HSE06's valence-band top lies 0.83 eV below r²SCAN's, and its conduction-band bottom 0.26 eV above r²SCAN's, whose gap is 1.75 eV with the supercell's settings. Unless it is said below, a deep level stays put while those edges move, so its depth changes by that edge's shift.", "The level (+1/−1) takes more than one electron at once (negative U), and there the charge 0 lies 0.85 eV higher by a hydrogen-like estimate.", "At a charge of +1, it has 1 O at 0.97 Å. At a charge of −1, it has 2 Ga at 1.93 Å and 4 Sr at 2.68 Å.", "H₂ is taken as no richer than at 1000 K and 1 bar, and all else is at 0 K. Steam and hydrogen's other gaseous compounds are counted only as solids at 0 K, so in a crystal that hydrogen reduces easily the true formation energy is higher. With the Fermi level less than 0.85 eV above the valence-band top its energy is below zero, so it would form until it had pushed the Fermi level back."]}, "run_times": {"this_property": ["Our DFT code, r²SCAN single point (11 atoms, 72 k-points): 7 s on 4 vCPUs (AMD EPYC).", "Our DFT code, HSE06 single point with band energies (11 atoms, 72 k-points, bands at 1 k-point): 27 s on 16 vCPUs (AMD EPYC).", "Our DFT code, r²SCAN single point with band energies (11 atoms, 144 k-points, bands at 4 k-points): 6 s on 4 vCPUs (AMD EPYC).", "Our DFT code, r²SCAN DFPT Γ-point phonons, permittivity and Born charges with their ground state (11 atoms, 100 k-points, further k-points of its own for the field's response): 22 s on 16 vCPUs (AMD EPYC).", "pydefect, finite-size charge corrections, 11 runs: 2 to 3 s each on 4 vCPUs, summing to 24 s.", "Its runs, timed or not, include those on the perfect crystal, and any on an element, but not those behind its hull of competing phases."]}}